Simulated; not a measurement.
{"formula": "Li3LaSb2", "space_group": "P-3m1", "property": "orbital make-up of the electronic states", "method": {"name": "r²SCAN, with Löwdin's projections of the states", "program": "our DFT code", "known_error": "In our tests on 61 crystals, our DFT code and VASP agreed within 0.05 eV on a centre and 1 point on a share nine times in ten, but another choice of orbitals often changes a share by 10 to 60% of itself, and typically moves a centre by 0.1 eV, or by 0.3 for an early metal's d and 0.7 for a metal's p."}, "notes": ["Our DFT code projects the states on free atoms' orbitals, made orthogonal by Löwdin's method, and our own script averages over energy, so counts and shares are approximate.", "A shell's centre is the mean energy of the middle 80% of its filled states, over all its element's atoms, and its marks are the means around their 10% and 90% points. Its count includes its share of the bonds, so a formally empty shell has one too.", "Energies are from the valence-band top, and states are counted down to −12 eV, or −17 for La 5d, Sb 5s and Sb 5p. A shell may have gaps between its marks, so its centre is a mean and needn't be a level. Weight in a distant band can pull a mark far out, and the centre too.", "The shares of the highest filled and the lowest empty state are means over any states that are degenerate with them. Those within 0.3 eV can differ, since a flatter band nearby can outweigh that state.", "The rest of the states lies in shells that aren't named, such as most elements' outer s, or in no orbital, as between the atoms. Most metals' empty p shells aren't projected on, so their neighbours' counts and shares take in part of that weight.", "The d shell of La is wide enough to take in part of the neighbours' states, so its weight in the filled states can be too high.", "The f shell of La is empty in the free atom, so its count is mixed in from other states, and its weight in the filled states depends much on the projection.", "These states are calculated without spin–orbit coupling, which would split Sb 5p.", "The remaining notes are on the crystal's structure and ground state.", "With spin–orbit coupling a gap in r²SCAN is usually too narrow, so it needn't be nearer the real one than the gap without."], "caution": "The crystal's structure or ground state is in some doubt; see the notes after the results.", "values": {"filled_shells": {"La 5d": {"electrons_per_atom": 2.0, "centre_eV": null, "lower_mark_eV": null, "upper_mark_eV": -1.0}, "La 4f": {"electrons_per_atom": 0.2, "centre_eV": -1.21, "lower_mark_eV": -3.5, "upper_mark_eV": -0.4}, "Sb 5s": {"electrons_per_atom": 1.6, "centre_eV": -8.76, "lower_mark_eV": -9.1, "upper_mark_eV": -7.8}, "Sb 5p": {"electrons_per_atom": 4.3, "centre_eV": -1.92, "lower_mark_eV": -3.1, "upper_mark_eV": -0.8}}, "shares_within_0.3_eV_of_the_valence_band_top_percent": {"Sb 5p": 81, "La 4f": 11, "La 5d": 5, "the rest": 3}, "shares_within_0.3_eV_of_the_conduction_band_bottom_percent": {"La 5d": 75, "Sb 5p": 10, "La 4f": 2, "the rest": 13}, "shares_of_the_highest_filled_state_percent": {"Sb 5p": 79, "La 4f": 17, "the rest": 4}, "shares_of_the_lowest_empty_state_percent": {"La 5d": 84, "Sb 5p": 4, "the rest": 12}}, "structure": {"cell": {"a": 4.639, "c": 7.482}, "sites": [["Li", "1a", 0, 0, 0], ["Li", "2d", "1/3", "2/3", 0.1412], ["La", "1b", 0, 0, 0.5], ["Sb", "2d", "1/3", "2/3", 0.7586]], "relaxed_in": "r²SCAN", "starting_structure": "a calculated one from the Materials Project"}, "ground_state": {"method": "r²SCAN", "program": "our DFT code", "energy_above_hull_meV_per_atom": 0, "magnetic_order": "none"}, "notes_on_the_results": {"notes": ["Part of La 5d lies far down, among the s bands, which pull its lower mark down to −7.0 eV, and can pull its centre too, which comes out at −2.25 eV, so neither is given as a value.", "The remaining notes are on the crystal's structure and ground state.", "In r²SCAN, a gap as narrow as this crystal's is often half the real one, or less."]}, "run_times": {"this_property": ["Our DFT code, r²SCAN single point with density of states (6 atoms, 196 k-points, 1,568-point k-mesh for the density of states): 5 s on 16 vCPUs (AMD EPYC)."]}}